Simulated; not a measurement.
{"series": "Ions by the loss of Me from GaMeₙ(PH3), in the gas", "what_changes": "the number of Me ligands, n", "about": "These values are gathered from the members' own records, and the series may have further members that aren't given here. A pair of members is compared in the methods that have both. The methods disagree on it if two put it in opposite orders, each by more than any stated margin, and it's otherwise too close to tell if one is within that margin. Signs are counted likewise. A percentage is null where the mean size is within the margin. Agreement between methods doesn't show that they're right.", "quantities": [{"quantity": "the threshold at 0 K of dissociative attachment, with the electron on what is lost, in eV"}, {"quantity": "the threshold at 0 K of dissociative ionisation, in eV", "methods_and_checks": ["A threshold is the least energy that an electron has to bring for the parts at rest, with no barrier or resonance calculated, and a negative one means that the step gives out energy. Single points in PySCF, in a triple-zeta basis with diffuse functions (quadruple zeta for CCSD(T)), on ωB97X-D3(BJ) structures, with a shared spin–orbit shift and, unless the value is vertical, zero-point energy. A member may never have been made. Each ion has the lowest form that any start reached. Other isomers weren't searched for, and may lie lower. The check that follows covers only the members that are marked as within it. On 16 measured thresholds of dissociative ionisation (of halomethanes, three hydrides and three carbonyls), ωB97M-V is off by a mean of 0.25 eV (2.1%), which passes the limit of 3% that was set beforehand, as do its trends."], "members": [{"member": "e⁻ + GaMe(PH3) → Ga(PH3)⁺ + CH3 + 2 e⁻", "ωB97M-V": 7.92, "PBE0-D3(BJ)": 7.85, "r²SCAN-D4": 7.84, "B2GP-PLYP-D3(BJ)": 7.82, "CCSD(T)": 7.95}, {"member": "e⁻ + GaMe2(PH3) → GaMe(PH3)⁺ + CH3 + 2 e⁻", "ωB97M-V": 8.49, "PBE0-D3(BJ)": 8.46, "r²SCAN-D4": 8.43, "B2GP-PLYP-D3(BJ)": 8.41, "CCSD(T)": 8.58}, {"member": "e⁻ + GaMe3(PH3) → GaMe2(PH3)⁺ + CH3 + 2 e⁻", "ωB97M-V": 8.44, "PBE0-D3(BJ)": 8.32, "r²SCAN-D4": 8.25, "B2GP-PLYP-D3(BJ)": 8.35, "CCSD(T)": 8.5}], "agreement": {"margin": 0.05, "all methods": {"on_each_member's_sign": {"agree": 3, "disagree": 0}, "on_each_pair's_order": {"agree": 2, "disagree": 0, "too_close_to_tell": 1}}, "PBE0-D3(BJ) against ωB97M-V": {"on_each_member's_sign": {"agree": 3, "disagree": 0}, "on_each_pair's_order": {"agree": 2, "disagree": 0, "too_close_to_tell": 1}, "mean_difference": -0.0733, "mean_absolute_difference_as_percent_of_the_mean_size": 0.9, "mean_absolute_difference_in_changes_between_members_as_percent_of_their_mean_size": 15.8}, "r²SCAN-D4 against ωB97M-V": {"on_each_member's_sign": {"agree": 3, "disagree": 0}, "on_each_pair's_order": {"agree": 2, "disagree": 0, "too_close_to_tell": 1}, "mean_difference": -0.11, "mean_absolute_difference_as_percent_of_the_mean_size": 1.3, "mean_absolute_difference_in_changes_between_members_as_percent_of_their_mean_size": 22.8}, "B2GP-PLYP-D3(BJ) against ωB97M-V": {"on_each_member's_sign": {"agree": 3, "disagree": 0}, "on_each_pair's_order": {"agree": 2, "disagree": 0, "too_close_to_tell": 1}, "mean_difference": -0.09, "mean_absolute_difference_as_percent_of_the_mean_size": 1.1, "mean_absolute_difference_in_changes_between_members_as_percent_of_their_mean_size": 3.5}, "CCSD(T) against ωB97M-V": {"on_each_member's_sign": {"agree": 3, "disagree": 0}, "on_each_pair's_order": {"agree": 2, "disagree": 0, "too_close_to_tell": 1}, "mean_difference": 0.06, "mean_absolute_difference_as_percent_of_the_mean_size": 0.7, "mean_absolute_difference_in_changes_between_members_as_percent_of_their_mean_size": 10.5}}}, {"quantity": "the threshold at 0 K of dissociative attachment, with the electron on what remains, in eV"}]}